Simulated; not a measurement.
{"formula": "ZrCo3Si2", "space_group": "C2/m", "property": "orbital make-up of the electronic states", "method": {"name": "r²SCAN, with Löwdin's projections of the states", "program": "our DFT code", "known_error": "In our tests on 61 crystals, our DFT code and VASP agreed within 0.05 eV on a centre and 1 point on a share nine times in ten, but another choice of orbitals often changes a share by 10 to 60% of itself, and typically moves a centre by 0.1 eV, or by 0.3 for an early metal's d and 0.7 for a metal's p."}, "notes": ["Our DFT code projects the states on free atoms' orbitals, made orthogonal by Löwdin's method, and our own script averages over energy, so counts and shares are approximate.", "A shell's centre is the mean energy of the middle 80% of its filled states, over all its element's atoms, and its marks are the means around their 10% and 90% points. Its count includes its share of the bonds, so a formally empty shell has one too.", "Energies are from the Fermi level, and states are counted down to −12 eV, or −17 for Zr 4d and Si 3p. A shell may have gaps between its marks, so its centre is a mean and needn't be a level. Weight in a distant band can pull a mark far out, and the centre too.", "Densities of states are of both spins, and are converged to about 5%, except beside narrow peaks and in dips. Those at the Fermi level are averaged over about 0.1 eV, so beside a steep edge they take in its tail.", "The rest of the states lies in shells that aren't named, such as most elements' outer s, or in no orbital, as between the atoms. Most metals' empty p shells aren't projected on, so their neighbours' counts and shares take in part of that weight.", "The remaining notes are on the crystal's structure and ground state.", "r²SCAN puts the magnetic metals Cr, Fe and Co too low in energy beside many of their compounds, so one that has been made can seem unstable, most of all where that element is among its competing phases.", "r²SCAN can give a metal moments that are too large, or that the real one lacks, and can choose the wrong order."], "caution": "The crystal's structure or ground state is in some doubt; see the notes after the results.", "values": {"filled_shells": {"Zr 4d": {"electrons_per_atom": 3.1, "centre_eV": -2.68, "lower_mark_eV": -6.7, "upper_mark_eV": -0.6}, "Co 3d": {"electrons_per_atom": 8.0, "centre_eV": -2.12, "lower_mark_eV": -4.2, "upper_mark_eV": -0.7}, "Si 3p": {"electrons_per_atom": 3.0, "centre_eV": -4.02, "lower_mark_eV": -6.6, "upper_mark_eV": -1.4}}, "states_at_the_fermi_level_per_eV_per_atom": 0.38, "mean_states_per_eV_per_atom_in_ranges_from_the_fermi_level": {"−1.5 to 0 eV": 1.15, "−0.3 to 0 eV": 0.49, "0 to 0.3 eV": 0.46, "0 to 1.5 eV": 0.58}, "shares_at_the_fermi_level_percent": {"Co 3d": 67, "Zr 4d": 17, "Si 3p": 10, "the rest": 7}, "states_at_the_fermi_level_per_eV_per_atom_of_its_element": {"Zr 4d": 0.39, "Co 3d": 0.51, "Si 3p": 0.11}}, "structure": {"cell": {"a": 14.822, "b": 3.672, "c": 8.925, "beta": 108.1}, "sites": [["Zr", "2a", 0, 0, 0], ["Zr", "4i", 0.1548, 0, 0.6933], ["Co", "2d", 0, 0.5, 0.5], ["Co", "4i", 0.046, 0, 0.3343], ["Co", "4i", 0.2145, 0, 0.3939], ["Co", "4i", 0.3213, 0, 0.0283], ["Co", "4i", 0.3788, 0, 0.8046], ["Si", "4i", 0.2014, 0, 0.1358], ["Si", "4i", 0.3615, 0, 0.548], ["Si", "4i", 0.4644, 0, 0.2236]], "relaxed_in": "r²SCAN", "starting_structure": "a calculated one from the Alexandria database"}, "ground_state": {"method": "r²SCAN", "program": "our DFT code", "energy_above_hull_meV_per_atom": 27, "magnetic_order": "antiferromagnetic"}, "notes_on_the_results": {"notes": ["Within 1.5 eV of the Fermi level the density of states, per eV and atom and averaged over about 0.1 eV, is highest (1.65) at −1.20 eV. Within 1.5 eV of the Fermi level it is lowest (0.38) at the Fermi level.", "The remaining notes are on the crystal's structure and ground state.", "In its magnetic order, a distortion shifts atoms by up to 0.01 Å, which is averaged out in the structure that is given."]}, "run_times": {"this_property": ["Our DFT code, r²SCAN single point with density of states (36 atoms, 5×5×5 k-mesh, 800-point k-mesh for the density of states, spin-polarised): 9.2 min on 16 vCPUs (AMD EPYC)."]}}